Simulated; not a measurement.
{"formula": "Fe4Pd5", "space_group": "I4/mmm", "property": "magnetic moments under pressure", "method": {"name": "r²SCAN, from cells of slightly less and more volume with the shape and atoms relaxed, at 0 K", "program": "dft", "known_error": "In our tests of r²SCAN on three strongly magnetic metals, the net moment's fall with pressure was within 12% of the measured one in two of them, but three times too small in YFe₂, and in 29 crystals whose d ln m/d ln V was 1 or more, another meta-GGA found no magnetic order in half, and typically differed by a factor of two in the rest."}, "notes": ["The remaining notes are on the crystal's structure and ground state.", "r²SCAN puts the magnetic metals Cr, Fe and Co too low in energy beside many of their compounds, so one that has been made can seem unstable, most of all where that element is among its competing phases.", "r²SCAN can give a metal moments that are too large, or that the real one lacks, and can choose the wrong order."], "caution": "Some of these results are doubtful; see the notes after them.", "structure": {"cell": {"a": 7.931, "c": 3.979}, "sites": [["Fe", "8i", 0.338, 0, 0], ["Pd", "2a", 0, 0, 0], ["Pd", "8h", 0.3293, 0.3293, 0]], "relaxed_in": "r²SCAN", "starting_structure": "a calculated one from the Alexandria database"}, "values": {"log_moment_slope_with_log_volume": 0.3, "hydrostatic_bulk_modulus_GPa": 176}, "ground_state": {"method": "r²SCAN", "program": "dft", "energy_above_hull_meV_per_atom": 43, "magnetic_order": "ferromagnetic"}, "notes_on_the_results": {"notes": ["With 2% less and more volume (steps of 0.02 in ln V), and the shape and atoms relaxed, in the same magnetic order, the pressure changes by +3.70 and −3.33 GPa, which is a bulk modulus of 176 GPa. Each 1% of volume changes a by 0.26% and c by 0.49%.", "The integral of the spin density's size, which is 1.75 μB per atom, changes by −0.58% when squeezed and by +0.62% when stretched, so d ln m/d ln V is 0.30. The net moment changes by −0.066 and +0.077 μB per formula unit.", "Its elastic constants didn't settle whether the structure is mechanically stable, and these results are for it with its symmetry kept."]}, "run_times": {"this_property": ["r²SCAN relaxation in a fixed cell, 7 runs (9 atoms, 1,029 k-points, spin-polarised): from 18 s (1 step) to 29 s (3 steps) on 16 vCPUs (AMD EPYC), summing to 2.6 min."]}}